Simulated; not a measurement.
{"formula": "U2AsN2", "space_group": "P-3m1", "property": "electric field gradients and quadrupole couplings", "method": {"name": "r²SCAN", "program": "dft", "known_error": "In our tests on 74 crystals, none a known magnet or with a U, 83 quadrupole couplings lay typically 10% from the measured ones, but small ones can be far off, and in four salts with nearly degenerate d orbitals Fe's Mössbauer splittings were mostly 1.6 to 3 times too large."}, "notes": ["The gradients are for atoms at rest. Vzz is the tensor's principal value of largest size. A coupling is the size of eQVzz/h, for the isotope's tabulated quadrupole moment Q (Stone, IAEA, INDC(NDS)-0833, 2021).", "Spin–orbit coupling is left out, which can move the gradients at and beside U. In our tests it moved some heavy elements' by next to nothing, and Bi's in Bi₂Se₃ by over half.", "The gradients are those of the magnetic state, whose order, uneven filling of the orbitals or slight distortion can give a site a gradient or an asymmetry that the structure's symmetry forbids. Where it makes a site's atoms differ, the largest is given. An NQR line leaves out the hyperfine field of that order, which would split it.", "The remaining notes are on the crystal's structure and ground state.", "A partly filled 5f shell has several states in r²SCAN, and a calculation can end in one that is up to 0.1 eV per atom above the lowest, with another gap and another ranking of the magnetic orders. In our tests, r²SCAN's volumes for metals with moments on uranium ran from 4% too small to 7% too large. In our tests against measurement, r²SCAN bound U₂N₃ too strongly, by 0.12 to 0.15 eV per atom, though it had UN's formation energy right.", "DFT can miss strong correlation in the 5f bands of uranium, so the real states at the Fermi level may be quite different.", "r²SCAN can give a metal moments that are too large, or that the real one lacks, and can choose the wrong order."], "caution": "Some of these results are doubtful; see the notes after them.", "structure": {"cell": {"a": 3.84, "c": 6.803}, "sites": [["U", "2d", "1/3", "2/3", 0.2915], ["As", "1a", 0, 0, 0], ["N", "2d", "1/3", "2/3", 0.6265]], "relaxed_in": "r²SCAN", "starting_structure": "a calculated one from the Materials Project"}, "values": {"sites": {"U": {"Vzz_1e21_V_per_m2": null}, "As": {"Vzz_1e21_V_per_m2": -0.93, "asymmetry": 0.0, "Vzz_axis": "along c", "isotope": "75As", "quadrupole_coupling_size_MHz": 7.0, "highest_NQR_line_MHz": 3.5}, "N": {"Vzz_1e21_V_per_m2": -0.09, "asymmetry": 0.0, "isotope": "14N", "quadrupole_coupling_size_MHz": 0.043, "highest_NQR_line_MHz": 0.032}}}, "ground_state": {"method": "r²SCAN", "program": "dft", "energy_above_hull_meV_per_atom": 0, "magnetic_order": "ferromagnetic"}, "notes_on_the_results": {"notes": ["In 10²¹ V/m², Vzz comes out as +17.5 (asymmetry 0.00) at U. That isn't given as a value, since the f shell may be partly filled, and this calculation can't be relied on for which of its orbitals are filled.", "By Löwdin's projections, As's p orbital along the axis of Vzz holds 1.19 electrons, and the two across it 1.20 each on average. These counts move charge from anions to cations, so they compare only between sites with like neighbours, and to about 0.03 electron. In our tests an imbalance of under 0.2 electron followed the gradient poorly.", "At N, a coarser mesh of k-points may change the gradient by up to a quarter, or by 0.04 × 10²¹ V/m² where it is small.", "The remaining notes are on the crystal's structure and ground state.", "Learned potentials relaxed some other structures of this formula and put them higher, and DFT didn't calculate them, so one may still be lower.", "The ground state's moments on uranium are the spins alone, without the orbital moments that spin–orbit coupling brings. The real moments on uranium, and their order, may be quite different, and in many such metals they vanish."]}, "run_times": {"this_property": ["r²SCAN single point with electric field gradients, 2 runs (5 atoms, spin-polarised): 33 s (2,890 k-points) and 80 s (5,292 k-points) on 16 vCPUs.", "r²SCAN single point (5 atoms, 1,352 k-points, spin-polarised): 59 s on 4 vCPUs (AMD EPYC).", "Together these used 34 vCPU-minutes."]}}